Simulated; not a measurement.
{"material": "amorphous SiO₂/largely crystalline HfO₂ with an oxide layer of Zr", "family": "dipole layers between amorphous silica and largely crystalline hafnia", "design": {"dopant": "Zr", "codopant": null, "share": 50}, "added_cations_1e14_per_cm2": {"Zr": 7.26}, "method": "Learned potentials made this structure. NEP89 quenched the two films, and PET-MAD relaxed them, and then, with every mass set to 25 u, melted the middle of the stack at 5000 K, held it at 3200 K for 4.5 ps, cooled it to 1400 K in 9 ps and then to 100 K, and relaxed it. r²SCAN at 500 eV (PAW, Γ point, dipole correction) then relaxed it for up to 12 steps, towards 0.12 eV/Å. Atoms tagged 0 stayed where the potentials put them, and those tagged 2 moved as one body. The undoped stacks' and crystalline oxides' values were calculated beforehand in the DFT code, with the same PAW files. A threshold shift is the vacuum step of a blank, which is the same stack with a layer of HfO₂, less this stack's.", "check_against_measurements": "This method missed its check: for six elements, differences between mean shifts were 0.32 V off, where 0.25 was allowed and predicting no change gives 0.44. That supports a large change's direction, and not its size. The other quantities are unchecked. No measured shift was compared for Zr.", "limits": "There is no silicon channel, gate metal or fixed charge, and the layer was put at the interface by hand. The potentials have no explicit long-range electrostatics. PET-MAD's energies favour large dipoles more than r²SCAN's do, so it probably exaggerates differences between layers. The slab's free faces can set its gap. The melt's height is fixed by an assumed volume for each oxide, which the added thickness mostly repeats.", "note": "This is one small glass. Its step scatters from glass to glass by 0.6 to 1.2 V, depending on the layer, so only the mean of many is a prediction. A state's shares are as the DFT code divides it among the atoms, and another division would give other shares.", "zero_of_the_shifts": "The blank only adds HfO₂ to HfO₂, which should shift nothing, yet its vacuum step lies 0.26 ± 0.05 V from that of the stack with no layer, for an unknown cause. So the zero of these shifts is unsure by about that much, and those from the blank were mostly more negative than the measured ones. This layer's mean shift is negative from the blank and positive from the stack with no layer, so the calculation doesn't show which way it moves a threshold.", "threshold_shift_of_all_cells_V": {"mean": -0.075, "standard_error": 0.065, "cells": 125, "mean_from_the_stack_with_no_layer": 0.199}, "r2SCAN": {"vacuum_step_hafnia_less_silica_eV": -1.757, "slab_gap_eV": 3.876, "highest_filled_state_shares": {"O": 0.93, "Si": 0.07, "Hf": 0.0, "Zr": 0.0}, "lowest_empty_state_shares": {"O": 0.4, "Si": 0.0, "Hf": 0.49, "Zr": 0.11}, "threshold_shift_V": 0.983, "largest_force_left_eV_per_angstrom": 0.119, "dopants": {"Zr": {"effective_coordination_number": 5.23, "oxygen_bond_angstrom": 2.077, "share_of_its_oxygens_on_Si": 0.47, "share_of_its_oxygens_on_Hf": 0.56}}, "Si_O_Si_bridges": 40, "oxygens_on_one_Si": 16, "O_O_bonds": 0}, "structure_from_the_learned_potentials": {"cell_angstrom": [10.5, 10.5, 29.0], "elements": "O O O O O O Si O O O O Si O Si O O O O O O Si Si O O O Si O O Si Si O O Si O O O Si Si O O O Si O Si O Si O O O O O Si Si Si O O Si Si O Si O Si O Si O O O Si O O O Si O O O Hf O O O Hf Hf Hf O O O Hf Hf O O O O O O O O O O O Hf O O Hf O Hf O Hf O O Hf Hf O O Hf O O Hf Hf Hf O O O O O Hf Hf Hf O O O O O O Hf O O O Hf Hf O O Hf Hf O O O O Zr O O O O O O O Zr Zr Zr Zr Zr Zr O Zr O O O O O O", "tags": "100011010110110101000100011010111101001101001011100110001101101100100010121122221211212212122221111112212112212121122112222121111212211211122212111111111111111111111111", "positions_angstrom": [[8.681, 2.025, 9.31], [0.661, 9.747, 8.062], [6.392, 0.08, 5.797], [7.056, 6.276, 7.687], [8.863, 1.846, 11.876], [6.627, 4.417, 9.626], [3.548, 4.322, 8.308], [3.802, 9.883, 13.807], [1.014, 5.761, 5.439], [2.811, 8.012, 8.212], [7.209, 6.959, 12.871], [2.032, 4.522, 5.738], [4.843, 6.736, 11.545], [7.604, 8.979, 9.495], [0.21, 8.219, 5.944], [7.851, 10.305, 10.39], [8.786, 9.761, 6.786], [3.639, 5.389, 9.503], [6.623, 9.384, 8.211], [3.448, 2.837, 8.956], [7.683, 5.137, 8.618], [6.156, 7.653, 11.806], [4.848, 4.446, 7.339], [6.923, 8.059, 5.861], [3.56, 4.6, 5.086], [9.877, 6.875, 9.269], [4.762, 4.131, 11.471], [0.083, 6.417, 7.85], [2.216, 9.391, 8.387], [8.781, 2.547, 7.811], [4.368, 5.842, 16.612], [2.43, 5.629, 11.795], [5.423, 9.845, 13.736], [5.79, 9.139, 12.34], [0.452, 0.403, 5.683], [0.78, 4.161, 13.991], [10.4, 6.648, 6.24], [6.131, 1.59, 6.364], [10.48, 4.482, 11.518], [3.129, 3.72, 15.57], [1.228, 3.154, 5.289], [0.681, 5.622, 14.818], [7.602, 1.926, 6.923], [0.953, 1.858, 6.25], [0.422, 6.9, 10.524], [5.069, 4.354, 5.732], [8.755, 5.782, 9.638], [6.832, 7.871, 10.365], [6.475, 2.078, 10.771], [2.431, 1.623, 6.859], [10.278, 2.245, 7.304], [2.892, 0.15, 14.897], [7.969, 1.4, 10.625], [3.51, 1.493, 8.052], [5.62, 2.829, 5.412], [5.017, 1.381, 7.518], [3.626, 5.214, 15.295], [6.261, 3.668, 11.031], [8.871, 6.285, 5.754], [3.898, 5.491, 11.099], [3.937, 0.601, 16.175], [7.275, 6.494, 6.095], [7.239, 4.063, 12.311], [0.806, 5.862, 11.748], [2.263, 4.556, 7.35], [8.531, 4.134, 7.679], [9.054, 8.294, 9.116], [10.399, 9.663, 6.616], [6.222, 5.468, 5.34], [3.064, 0.186, 8.861], [5.84, 9.347, 17.911], [7.186, 9.444, 6.676], [0.506, 9.263, 19.97], [4.024, 10.23, 23.902], [9.115, 4.191, 18.234], [9.31, 8.089, 19.727], [9.26, 2.583, 21.9], [7.52, 7.79, 23.856], [7.526, 10.232, 23.904], [5.771, 3.831, 23.484], [5.779, 2.761, 19.786], [7.523, 1.172, 22.379], [9.826, 2.08, 14.418], [7.507, 3.962, 20.187], [4.021, 2.537, 23.851], [0.487, 0.331, 18.532], [4.026, 6.417, 22.378], [9.273, 0.053, 22.09], [2.105, 9.476, 18.0], [4.02, 4.98, 23.91], [9.327, 9.527, 18.015], [2.266, 2.577, 21.899], [0.526, 4.977, 23.914], [9.268, 7.831, 21.899], [5.775, 0.054, 22.087], [4.087, 3.907, 20.11], [5.848, 4.239, 18.315], [8.772, 5.067, 14.143], [2.296, 2.894, 19.816], [7.528, 6.702, 20.29], [9.205, 1.465, 18.458], [5.776, 9.082, 23.476], [5.769, 2.58, 21.896], [4.123, 5.334, 18.602], [7.521, 4.982, 23.914], [9.246, 2.873, 19.835], [5.952, 6.796, 18.306], [0.516, 2.535, 23.855], [9.27, 3.832, 23.489], [5.779, 8.156, 19.787], [5.775, 5.301, 22.094], [4.107, 1.369, 20.153], [7.523, 6.42, 22.384], [3.984, 6.7, 20.128], [7.646, 0.744, 16.339], [2.277, 9.079, 23.477], [0.527, 6.414, 22.382], [8.777, 7.258, 14.322], [1.602, 9.693, 15.245], [2.282, 7.826, 21.892], [7.516, 2.539, 23.857], [4.03, 7.788, 23.85], [9.274, 5.305, 22.102], [2.163, 8.088, 19.735], [4.023, 1.168, 22.377], [7.588, 0.194, 18.446], [0.53, 6.706, 20.211], [4.713, 5.484, 14.137], [0.546, 1.472, 20.248], [0.531, 7.785, 23.849], [7.531, 9.215, 19.888], [2.274, 5.299, 22.092], [9.274, 9.084, 23.482], [0.566, 4.71, 16.321], [7.39, 1.386, 20.183], [0.524, 10.226, 23.908], [7.556, 5.385, 18.733], [3.923, 0.223, 18.349], [0.493, 3.961, 19.914], [2.271, 0.051, 22.088], [0.522, 1.167, 22.381], [2.272, 3.831, 23.484], [3.988, 9.207, 19.751], [5.776, 7.83, 21.892], [5.935, 0.871, 13.993], [2.279, 6.192, 15.043], [9.424, 3.513, 12.88], [9.211, 6.691, 18.302], [2.369, 4.375, 18.355], [7.221, 6.614, 15.544], [6.097, 8.993, 14.937], [3.756, 8.277, 16.159], [6.406, 3.434, 15.309], [2.314, 1.515, 18.348], [6.67, 5.007, 14.117], [1.863, 8.02, 16.288], [0.411, 5.327, 18.347], [9.431, 0.422, 15.405], [1.26, 2.791, 15.458], [5.876, 1.646, 15.811], [1.927, 6.907, 18.066], [5.623, 7.763, 16.408], [9.092, 9.199, 14.478], [2.259, 1.506, 14.332], [0.423, 1.149, 16.574], [0.302, 6.494, 13.22], [5.719, 1.46, 18.063], [10.474, 6.997, 15.553]]}, "structure_after_r2SCAN": {"cell_angstrom": [10.5, 10.5, 29.0], "elements": "O O O O O O Si O O O O Si O Si O O O O O O Si Si O O O Si O O Si Si O O Si O O O Si Si O O O Si O Si O Si O O O O O Si Si Si O O Si Si O Si O Si O Si O O O Si O O O Si O O O Hf O O O Hf Hf Hf O O O Hf Hf O O O O O O O O O O O Hf O O Hf O Hf O Hf O O Hf Hf O O Hf O O Hf Hf Hf O O O O O Hf Hf Hf O O O O O O Hf O O O Hf Hf O O Hf Hf O O O O Zr O O O O O O O Zr Zr Zr Zr Zr Zr O Zr O O O O O O", "tags": "100011010110110101000100011010111101001101001011100110001101101100100010121122221211212212122221111112212112212121122112222121111212211211122212111111111111111111111111", "positions_angstrom": [[8.666, 1.989, 9.298], [0.661, 9.747, 8.062], [6.392, 0.08, 5.797], [7.056, 6.276, 7.687], [8.779, 1.76, 11.85], [6.606, 4.406, 9.595], [3.548, 4.322, 8.308], [3.604, 9.763, 13.608], [1.014, 5.761, 5.439], [2.74, 7.975, 8.476], [7.105, 6.894, 12.799], [2.032, 4.522, 5.738], [4.758, 6.697, 11.521], [7.581, 8.933, 9.481], [0.21, 8.219, 5.944], [7.815, 10.247, 10.39], [8.786, 9.761, 6.786], [3.608, 5.394, 9.489], [6.623, 9.384, 8.211], [3.448, 2.837, 8.956], [7.683, 5.137, 8.618], [6.077, 7.606, 11.728], [4.848, 4.446, 7.339], [6.923, 8.059, 5.861], [3.56, 4.6, 5.086], [9.871, 6.864, 9.259], [4.71, 4.077, 11.42], [0.083, 6.417, 7.85], [2.19, 9.384, 8.483], [8.781, 2.547, 7.811], [4.132, 5.661, 16.465], [2.365, 5.528, 11.782], [5.226, 9.75, 13.616], [5.697, 9.101, 12.223], [0.452, 0.403, 5.683], [0.652, 3.997, 13.862], [10.4, 6.648, 6.24], [6.131, 1.59, 6.364], [10.414, 4.4, 11.4], [2.966, 3.511, 15.418], [1.228, 3.154, 5.289], [0.45, 5.454, 14.694], [7.602, 1.926, 6.923], [0.953, 1.858, 6.25], [0.411, 6.861, 10.509], [5.069, 4.354, 5.732], [8.741, 5.781, 9.643], [6.794, 7.802, 10.308], [6.414, 2.03, 10.686], [2.431, 1.623, 6.859], [10.278, 2.245, 7.304], [2.643, -0.021, 14.691], [7.908, 1.343, 10.574], [3.51, 1.493, 8.052], [5.62, 2.829, 5.412], [5.017, 1.381, 7.518], [3.424, 5.028, 15.141], [6.201, 3.616, 10.959], [8.871, 6.285, 5.754], [3.832, 5.44, 11.085], [3.632, 0.446, 15.995], [7.275, 6.494, 6.095], [7.175, 3.999, 12.243], [0.744, 5.766, 11.686], [2.263, 4.556, 7.35], [8.531, 4.134, 7.679], [9.042, 8.278, 9.11], [10.399, 9.663, 6.616], [6.222, 5.468, 5.34], [3.064, 0.186, 8.861], [5.532, 9.203, 17.77], [7.186, 9.444, 6.676], [0.186, 9.075, 19.796], [3.691, 10.05, 23.721], [8.801, 4.018, 18.058], [8.975, 7.913, 19.555], [8.928, 2.404, 21.719], [7.188, 7.61, 23.675], [7.193, 10.053, 23.724], [5.439, 3.651, 23.303], [5.436, 2.61, 19.61], [7.19, 0.993, 22.198], [9.576, 2.077, 14.368], [7.18, 3.789, 19.999], [3.689, 2.357, 23.67], [0.154, 0.13, 18.361], [3.694, 6.238, 22.198], [8.94, -0.126, 21.91], [1.773, 9.273, 17.821], [3.688, 4.801, 23.729], [8.967, 9.343, 17.893], [1.934, 2.397, 21.718], [0.194, 4.797, 23.733], [8.936, 7.651, 21.718], [5.442, -0.126, 21.906], [3.746, 3.746, 19.944], [5.503, 4.078, 18.151], [8.668, 4.991, 14.101], [1.971, 2.695, 19.631], [7.21, 6.52, 20.112], [8.896, 1.292, 18.266], [5.443, 8.903, 23.296], [5.436, 2.401, 21.715], [3.753, 5.174, 18.433], [7.189, 4.802, 23.733], [8.921, 2.698, 19.646], [5.643, 6.644, 18.154], [0.184, 2.355, 23.674], [8.938, 3.652, 23.308], [5.458, 7.989, 19.626], [5.442, 5.122, 21.914], [3.757, 1.198, 19.972], [7.19, 6.241, 22.203], [3.665, 6.527, 19.976], [7.283, 0.634, 16.22], [1.944, 8.9, 23.296], [0.194, 6.235, 22.201], [8.588, 7.169, 14.268], [1.419, 9.462, 15.022], [1.95, 7.646, 21.711], [7.183, 2.359, 23.676], [3.698, 7.608, 23.669], [8.942, 5.125, 21.921], [1.853, 7.902, 19.564], [3.69, 0.988, 22.196], [7.255, 0.019, 18.297], [0.212, 6.521, 20.022], [4.546, 5.333, 14.016], [0.222, 1.289, 20.066], [0.199, 7.606, 23.668], [7.201, 9.045, 19.751], [1.942, 5.119, 21.911], [8.941, 8.904, 23.301], [0.292, 4.527, 16.171], [7.063, 1.223, 20.0], [0.192, 10.046, 23.727], [7.227, 5.209, 18.55], [3.6, 0.043, 18.165], [0.169, 3.783, 19.739], [1.938, -0.129, 21.907], [0.189, 0.987, 22.2], [1.94, 3.651, 23.304], [3.658, 9.034, 19.564], [5.443, 7.65, 21.711], [5.685, 0.787, 13.911], [2.067, 5.988, 14.932], [9.319, 3.464, 12.765], [8.897, 6.519, 18.131], [2.046, 4.138, 18.161], [7.016, 6.474, 15.456], [5.857, 8.858, 14.806], [3.524, 8.112, 16.016], [6.234, 3.344, 15.211], [1.977, 1.325, 18.148], [6.522, 4.904, 14.047], [1.621, 7.855, 16.135], [0.1, 5.15, 18.19], [9.056, 0.393, 15.249], [1.041, 2.605, 15.338], [5.538, 1.597, 15.703], [1.736, 6.674, 17.929], [5.365, 7.612, 16.262], [8.863, 9.103, 14.423], [1.959, 1.329, 14.154], [0.129, 0.891, 16.38], [0.174, 6.358, 13.145], [5.355, 1.317, 17.9], [10.287, 6.851, 15.47]]}, "run_times": ["melt and quench of 2 cells with the learned potential PET-MAD, 64 runs (168 atoms): 2,068 to 5,684 s each on 4 vCPUs (AMD EPYC, Intel Xeon).", "r²SCAN relaxation, 127 runs (168 atoms): 86 to 1,013 s each on 16 vCPUs (AMD EPYC, Intel Xeon).", "HSE06 single point, 4 runs (168 atoms): 453 to 601 s each on 16 vCPUs (AMD EPYC)."]}